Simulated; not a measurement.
{"formula": "LiMn2O2(SO4)2", "space_group": "P1", "property": "magnetic ground state among collinear orders", "method": {"name": "r²SCAN+U (U = 1.7 eV on Mn)", "program": "dft", "known_error": "On oxides and halides with a U in our tests, it told rightly whether a magnet has a net moment or is an antiferromagnet in 158 of 184, missed measured ordered moments by 0.3 μB on average, and gave an order to 10 of 11 that really have none. Its competing phases and elements may have used any of our builds. Put on one zero, their energies agreed within 0.13 meV per atom in nine of ten, but about one magnetic run in fifty ended in another state."}, "notes": ["The moments are spins alone, and a site's is that within a sphere whose radius is about 0.4 of its atom's shortest bond.", "A label such as Mn1 counts that element's sites, in the structure's order.", "In our tests on oxides, the gap in r²SCAN with a U missed measured ones by 0.5 eV on average, and was about as often too wide as too narrow."], "caution": "Some of these results are doubtful; see the notes after them.", "values": {"magnetic_order": "antiferromagnetic", "kind_of_order_is_decided_in_this_method": true, "net_moment_μB_per_formula_unit": 0.0, "site_moments_μB": {"Mn1": [3.14, -3.14], "Mn2": [3.15, -3.15], "O8": [0.45, -0.45], "O9": [0.17, -0.17]}, "list_of_orders": [{"order": "the ground state's order (spins opposed in none of the Mn1–Mn2 pairs at 3.37 Å, none of the Mn1–Mn1 pairs at 5.27 Å and all at 5.36 Å)", "energy_meV_per_magnetic_atom": -1.5}, {"order": "spins opposed in none of the Mn1–Mn2 pairs at 3.37 Å, all of the Mn1–Mn1 pairs at 5.27 Å and all at 5.36 Å", "energy_meV_per_magnetic_atom": -1.4}, {"order": "spins opposed in none of the Mn1–Mn2 pairs at 3.37 Å, all of the Mn1–Mn1 pairs at 5.27 Å and none at 5.36 Å", "energy_meV_per_magnetic_atom": -1.0}, {"order": "parallel spins", "energy_meV_per_magnetic_atom": 0}, {"order": "spins opposed in all of the Mn1–Mn2 pairs at 3.37 Å, all of the Mn1–Mn1 pairs at 5.27 Å and none at 5.36 Å", "energy_meV_per_magnetic_atom": 240}]}, "structure": {"cell": {"a": 5.265, "b": 5.36, "c": 6.738, "alpha": 105.32, "beta": 105.32, "gamma": 98.6}, "sites": [["Li", "1a", 0, 0, 0], ["Mn", "1a", 0.7784, 0.3959, 0.8285], ["Mn", "1a", 0.79, 0.4078, 0.3336], ["S", "1a", 0.1271, 0.0676, 0.5785], ["S", "1a", 0.4573, 0.7431, 0.0898], ["O", "1a", 0.1047, 0.2654, 0.4603], ["O", "1a", 0.046, 0.7988, 0.4241], ["O", "1a", 0.1799, 0.6941, 0.9392], ["O", "1a", 0.4055, 0.1237, 0.7223], ["O", "1a", 0.5255, 0.0106, 0.2459], ["O", "1a", 0.4642, 0.5341, 0.196], ["O", "1a", 0.657, 0.727, 0.9664], ["O", "1a", 0.713, 0.4915, 0.586], ["O", "1a", 0.8629, 0.3149, 0.0788], ["O", "1a", 0.9452, 0.0934, 0.718]], "relaxed_in": "r²SCAN+U (U = 1.7 eV on Mn)", "starting_structure": "a calculated one from the Alexandria database"}, "ground_state": {"method": "r²SCAN+U", "program": "dft", "energy_above_hull_meV_per_atom": 76}, "notes_on_the_results": {"notes": ["By their coarse meshes of k-points, the list's energies can be several meV off.", "The crystal's relaxation moved far from the starting structure.", "Spins are parallel out to 5.27 Å, and opposed in all of the Mn1–Mn1 pairs at 5.36 Å and in all of the Mn2–Mn2 pairs at 5.36 Å. The spins form alternating (010) layers, 5.0 Å apart.", "This is the lowest state found from 18 collinear starts. The list's distances and energies, per Mn, are from rougher runs with fewer k-points, on the structure relaxed from parallel spins. With the full k-points, and relaxed only where that promised a gain, this state lies 1.6 meV per Mn below parallel spins. Relaxing this order promised next to no gain, so its structure is the one to which the parallel start relaxed. The list leaves out further states, from +49 up.", "The electrons with a U may settle in several states, and this is the lowest that a search found in this cell."]}}